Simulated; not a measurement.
{"formula": "V2Cr6Mn", "space_group": "C2/m", "property": "orbital make-up of the electronic states", "method": {"name": "r²SCAN, with Löwdin's projections of the states", "program": "our DFT code", "known_error": "In our tests on 61 crystals, our DFT code and VASP agreed within 0.05 eV on a centre and 1 point on a share nine times in ten, but another choice of orbitals often changes a share by 10 to 60% of itself, and typically moves a centre by 0.1 eV, or by 0.3 for an early metal's d and 0.7 for a metal's p."}, "notes": ["Our DFT code projects the states on free atoms' orbitals, made orthogonal by Löwdin's method, and our own script averages over energy, so counts and shares are approximate.", "A shell's centre is the mean energy of the middle 80% of its filled states, over all its element's atoms, and its marks are the means around their 10% and 90% points. Its count includes its share of the bonds, so a formally empty shell has one too.", "Energies are from the Fermi level, and states are counted down to −12 eV, or −17 for V 3d and Cr 3d. A shell may have gaps between its marks, so its centre is a mean and needn't be a level. Weight in a distant band can pull a mark far out, and the centre too.", "Densities of states are of both spins, and are converged to about 5%, except beside narrow peaks and in dips. Those at the Fermi level are averaged over about 0.1 eV, so beside a steep edge they take in its tail.", "The rest of the states lies in shells that aren't named, such as most elements' outer s, or in no orbital, as between the atoms. Most metals' empty p shells aren't projected on, so their neighbours' counts and shares take in part of that weight.", "The remaining notes are on the crystal's structure and ground state.", "r²SCAN puts the magnetic metals Cr, Fe and Co too low in energy beside many of their compounds, so one that has been made can seem unstable, most of all where that element is among its competing phases.", "r²SCAN can give a metal moments that are too large, or that the real one lacks, and can choose the wrong order."], "values": {"filled_shells": {"V 3d": {"electrons_per_atom": 3.9, "centre_eV": -1.49, "lower_mark_eV": -3.3, "upper_mark_eV": -0.3}, "Cr 3d": {"electrons_per_atom": 5.1, "centre_eV": -1.94, "lower_mark_eV": -3.4, "upper_mark_eV": -0.8}, "Mn 3d": {"electrons_per_atom": 5.7, "centre_eV": -2.52, "lower_mark_eV": -3.7, "upper_mark_eV": -1.0}}, "states_at_the_fermi_level_per_eV_per_atom": 0.42, "mean_states_per_eV_per_atom_in_ranges_from_the_fermi_level": {"−1.5 to 0 eV": 1.35, "−0.3 to 0 eV": 0.65, "0 to 0.3 eV": 0.27, "0 to 1.5 eV": 0.47}, "shares_at_the_fermi_level_percent": {"V 3d": 37, "Cr 3d": 34, "Mn 3d": 5, "the rest": 24}, "states_at_the_fermi_level_per_eV_per_atom_of_its_element": {"V 3d": 0.71, "Cr 3d": 0.21, "Mn 3d": 0.19}}, "structure": {"cell": {"a": 9.385, "b": 2.958, "c": 8.898, "beta": 108.58}, "sites": [["V", "4i", 0.3354, 0, 0.7786], ["Cr", "4i", 0.0006, 0, 0.6665], ["Cr", "4i", 0.3301, 0, 0.112], ["Cr", "4i", 0.3336, 0, 0.4446], ["Mn", "2a", 0, 0, 0]], "relaxed_in": "r²SCAN", "starting_structure": "a calculated one from the Alexandria database"}, "ground_state": {"method": "r²SCAN", "program": "our DFT code", "energy_above_hull_meV_per_atom": 25, "magnetic_order": "antiferromagnetic"}, "notes_on_the_results": {"notes": ["Within 1.5 eV of the Fermi level the density of states, per eV and atom and averaged over about 0.1 eV, is highest (1.87) at the lower end of that range. Within 1.5 eV of the Fermi level it is lowest (0.15) at +0.45 eV."]}, "run_times": {"this_property": ["Our DFT code, r²SCAN single point with density of states (18 atoms, 240 k-points, 1,408-point k-mesh for the density of states, spin-polarised): 2.1 min on 16 vCPUs (AMD EPYC)."]}}